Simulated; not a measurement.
{"formula": "ZnSnAs2", "space_group": "I-42d", "property": "the band gap in LAK, TASK, mTASK or HLE17, semilocal stand-ins for a hybrid", "method": {"name": "a meta-GGA made for gaps, starting from the crystal as relaxed in r²SCAN+rVV10", "program": "VASP 6.6.1", "settings": {"functional": "TASK"}, "run_in": "TASK", "in_general": "Each meta-GGA is self-consistent on the ground state's structure and magnetic order, without spin–orbit coupling. In our tests against measured gaps, mean errors for s–p semiconductors and wide-gap insulators were: TASK +0.1 and −0.5 eV, mTASK +0.4 and +0.5, LAK −0.2 and −2.4, HLE17 −0.3 and −1.7, and r²SCAN −0.6 and −2.5. All were low for oxides with empty d shells, and TASK averaged −0.7 in oxides and fluorides. VASP gives the levels, and our own scripts find the band edges. Any check in GPAW calls Libxc through a wrapper of our own for LAK and HLE17, and makes some of its PAW files afresh."}, "values": {"band_gap_in_TASK_in_eV": 0.83, "excess_of_the_least_direct_gap_over_the_band_gap_in_TASK_in_eV": 0}, "structure": {"cell": {"a": 5.84, "c": 11.715}, "sites": [["Zn", "4a", 0, 0, 0], ["Sn", "4b", 0, 0, 0.5], ["As", "8d", 0.2262, 0.25, 0.125]], "relaxed_in": "r²SCAN+rVV10", "starting_structure": "a measured one from the Crystallography Open Database"}, "notes_on_the_results": {"notes": ["Band gap in TASK, by VASP, on the structure that r²SCAN+rVV10 gave: 0.83 eV, direct, at Γ.", "Band gap in r²SCAN+rVV10 itself, by our DFT code in the ground state: 0.37 eV, direct, at Γ."]}, "run_times": {"this_calculation": ["VASP, TASK ground state and band-edge search (8 atoms, 5×5×5 k-mesh): 1.8 min on 16 vCPUs (AMD EPYC)."]}}